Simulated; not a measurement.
{"formula": "MgPtGe2", "space_group": "Cmcm", "property": "plasma frequency and Fermi velocity", "method": {"name": "r²SCAN", "program": "The DFT code and BoltzTraP2 26.3.1", "known_error": "In our tests on 28 metals, its plasma frequencies missed the measured ones by 13% in the median and were mostly too high, most of all in the magnets Fe and FeSn, at 1.7 and 2.6 times the measured."}, "notes": ["BoltzTraP2 interpolated the bands from 672 irreducible k-points. The sums over the Fermi surface are at 300 K, without spin–orbit coupling. The plasma frequency is Drude's, unscreened. All electrons are taken to have one mean free path λ, which isn't calculated. Correlations that make electrons heavier are left out."], "structure": {"cell": {"a": 3.941, "b": 9.326, "c": 7.608}, "sites": [["Mg", "4c", 0, 0.0777, 0.25], ["Pt", "4c", 0, 0.7909, 0.25], ["Ge", "8f", 0, 0.3632, 0.0425]], "relaxed_in": "r²SCAN", "starting_structure": "a calculated one from the Alexandria database"}, "values": {"plasma_frequency_eV": 4.58, "rms_fermi_velocity_1e5_m_per_s": 7.28, "resistivity_times_mean_free_path_1e-16_ohm_m2": 18.0, "lowest_plasma_frequency_eV": 4.25, "highest_plasma_frequency_eV": 4.86, "resistivity_times_mean_free_path_along_best_axis_1e-16_ohm_m2": 16.5, "resistivity_times_mean_free_path_along_worst_axis_1e-16_ohm_m2": 19.8}, "ground_state": {"method": "r²SCAN", "program": "dft", "energy_above_hull_meV_per_atom": 87, "magnetic_order": "none"}, "notes_on_the_results": {"notes": ["The plasma frequency is 4.86 eV along c, 4.61 along b and 4.25 along a, with a root mean square of 4.58. On their own k-mesh, these sums have 0.26 states per eV and atom at the Fermi level.", "The resistivity times λ is 16.5 × 10⁻¹⁶ Ω m² along c, 18.0 along b and 19.8 along a, with a harmonic mean of 18.0."]}, "run_times": {"this_property": ["r²SCAN single point with band energies (8 atoms, 400 k-points, bands at 102 k-points): 24 s on 4 vCPUs (AMD EPYC).", "r²SCAN single point with band energies, 4 runs (8 atoms, 400 k-points): from 11 s (bands at 264 k-points) to 18 s (bands at 320 k-points) on 16 vCPUs, summing to 57 s.", "BoltzTraP2, band interpolation and Boltzmann transport, 3 runs (8 atoms): from 9 s (5 bands, 102 irreducible k-points) to 11 s (5 bands, 672 irreducible k-points) on 4 vCPUs (AMD EPYC), summing to 29 s.", "Together these used 19 vCPU-minutes."]}}